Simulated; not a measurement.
{"formula": "Y4RhSe3", "space_group": "Cmmm", "property": "optical response and colour of a metal", "method": {"name": "r²SCAN", "program": "dft", "known_error": "In our tests on 21 metals, its reflectance near 633 nm missed the measured one by 4 percentage points in the median, but by 19 to 28 in copper, TiN and AuAl₂, and in an earlier test by 38 in VN."}, "notes": ["The spectrum is that of independent particles, without local fields or spin–orbit coupling. The free electrons' damping isn't calculated, but taken as 0.1 eV. The transitions between bands are smeared by 0.1 eV, and their lifetimes, which would smooth peaks and dips, are left out.", "A reflectance is a flat surface's at normal incidence, and the colour is that of its mirror reflection in daylight. They and ε are means over polarisations. The film is free-standing and has that mean ε, and the sunlight is AM1.5G. The sphere is far smaller than the wavelength, and a value for a range is a mean over photon energy. The dip is the lowest clear local minimum from 390 to 750 nm, and its place is only rough.", "The lowest plasmon is taken as the first energy at which ε₁ rises through zero with an ε₂ under 2, or under 5 if that zero is sharp. The strongest peak of energy loss can lie far higher."], "structure": {"cell": {"a": 8.3, "b": 11.657, "c": 4.018}, "sites": [["Y", "4g", 0.2738, 0, 0], ["Y", "4j", 0, 0.2598, 0.5], ["Rh", "2c", 0.5, 0, 0.5], ["Se", "2d", 0, 0, 0.5], ["Se", "4e", 0.25, 0.25, 0]], "relaxed_in": "r²SCAN", "starting_structure": "a calculated one from the Alexandria database"}, "values": {"unscreened_plasma_energy_of_free_electrons_eV": 2.93, "least_unscreened_plasma_energy_over_polarisations_eV": 2.62, "polarisation_of_plasmon_and_onset": "along c", "lowest_plasmon_eV": 1.72, "interband_onset_eV": null, "width_of_clear_window_above_plasmon_eV": 0.0, "reflectance_percent": {"450 nm": 35, "550 nm": 34, "633 nm": 24, "650 nm": 22}, "permittivity_at_633_nm": {"ε1": 6.8, "ε2": 3.5}, "dip_in_reflectance": {"wavelength_nm": 700, "reflectance_percent": 18}, "interband_ε2": {"0.5 eV": 46, "0.75 eV": 23, "1 eV": 9.3, "1.25 eV": 5.3, "1.5 eV": 3.8, "2 eV": 3.6, "3 eV": 7.0, "5 eV": 8.6}, "colour_CIELAB": {"L*": 63, "a*": -9, "b*": -3, "C*": 10}, "sunlight_absorbed_by_an_opaque_piece_percent": 59, "daylight_through_a_10_nm_film_percent": 48, "width_of_hyperbolic_range_eV": 0.0, "absorption_of_a_small_sphere_in_water_um2_per_um3": {"400 to 700 nm": 14, "700 to 1350 nm": 16}, "mean_interband_ε2_from_800_to_2500_nm": 15}, "ground_state": {"method": "r²SCAN", "program": "dft", "energy_above_hull_meV_per_atom": 33, "magnetic_order": "none"}, "notes_on_the_results": {"notes": ["The free electrons' plasma energy is 2.93 eV (3.1 along a, 2.6 along b and 3.1 along c). The plasmon is given for light polarised along c, where the crystal conducts best. With the transitions between bands, the lowest plasmon lies at 1.72 eV, where that polarisation's ε₁ rises through zero and ε₂, with the free electrons' part, is 3.4. With such a loss a zero counts only if its width is under a fifth of its energy, and this one's width is 0.32 eV. By axis, the lowest plasmons are: none under 8 eV (a zero at 1.53 eV is too damped) along a, none under 8 eV (a zero at 1.25 eV is too damped) along b and 1.72 eV along c.", "Up to 8 eV, the mean ε₂ of the transitions between bands has local peaks of 9.8 at 2.5 eV and 9.8 at 5.4 eV. For light polarised along c, the ε₂ of the transitions between bands is already over 1 at 0.3 eV, the lowest energy that is looked at, so no onset is given. It is over 1 at the plasmon, so no clear window, in which it would stay under 1, opens there.", "At 633 nm, depending on the polarisation, it reflects 23% along a, 27% along b and 20% along c, a contrast of 7 points.", "Between 0.5 and 5 eV, a small sphere of it in water absorbs with its most prominent peak at 1.35 eV, where its cross-section for each volume is 27 μm² per μm³ and ε is −3.5 + 2.7i for the polarisation that absorbs most. By 5 eV that cross-section has risen further, to 36. The sphere's plasmon needs ε₁ near −3.5 and a small ε₂.", "From 5.37 eV to 6.81 eV, ε₁ is negative for one polarisation and positive for another, and that is the widest of several such stretches. But to count as hyperbolic it has to be larger in size than ε₂ in both, and no such range is 0.05 eV wide. Within that stretch it comes nearest at 6.44 eV, where ε is −0.63 + 6.8i along a, 1.3 + 6.4i along b and −1.4 + 7.3i along c."]}, "run_times": {"this_property": ["r²SCAN single point with independent-particle optics (8 atoms, 324 k-points, 136 bands, k·p interpolation between the k-points): 1.9 min on 4 vCPUs (AMD EPYC)."]}}